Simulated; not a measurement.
{"series": "H beside B on the Si site of Si in a stack of HfO₂ on Si(001), by its depth at interface 1, the upper (001) face of Si under HfO₂", "what_changes": "its depth, and with it the local bonds and strain, which differ from site to site", "about": "These values are gathered from the members' own records, and the series may have further members that aren't given here. A pair of members is compared in the methods that have both. The methods disagree on it if two put it in opposite orders, each by more than any stated margin, and it's otherwise too close to tell if one is within that margin. Signs are counted likewise. A percentage is null where the mean size is within the margin. Agreement between methods doesn't show that they're right.", "quantities": [{"quantity": "the binding energy against the free atoms or radicals, in eV, with the Fermi level at mid-gap in Si", "methods_and_checks": ["Plane-wave PAW DFT, with waves that fade out about a cutoff of 510 eV and end at 561, the one k-point (¼, ¼, ¼) and 0.01 eV of Gaussian smearing. The meta-GGA r²SCAN and the screened hybrid HSE06 each relaxed all the atoms, at a fixed lattice. The learned potential PET-MAD proposed the forms. Each defect is in its lowest held charge, and a group such as OH is whole unless a note says otherwise. A layer's band edges are calculated apart, in the same functional on a k-mesh, and lined up by the potential at its inner atoms. They are the bulk material's, and lack a thin layer's confinement, though a monolayer's are those of the lone sheet. A crystal's have r²SCAN's shift from spin–orbit coupling, which nothing else has, and a glass's lie in the tails of its bands. Against 10 measured activation energies of H₂'s reaction with dangling bonds and of the H's loss, with zero-point terms, HSE06 was 0.35 eV off on average (16% of their size). That missed our marks, but beat predicting no change between like cases. The others' mean misses were: HISS 0.36 eV (17%), r²SCAN 0.39 eV (18%). At the Si and Ge of a channel, its barriers counted from H₂ in the gas were on average 0.33 eV too low (21%), and its energies to free an H atom 0.48 eV too high (18%). Some of the measured barriers count from H₂ dissolved in the oxide, which could move that first error by 0.1 eV (6%) either way. Those are all in Si, SiGe, SiC or SiO₂, and no other material's, passivant's or step's energy was checked. r²SCAN's anharmonic X–H stretches were on average 2.6% from 12 measured ones, some of them on free surfaces. That failed our check, as it did no better between like cases than predicting no change. Against 10 measured levels of dangling bonds at Si and SiC under SiO₂, HSE06 was 0.58 eV off on average (28% of the gap). That failed our check, as it did no better between like cases than predicting no change. On Si its +1/0 levels were on average 0.31 eV too low (28%), and its 0/−1 levels 0.13 eV too high (12%). On SiC those of a C adatom over a second-layer C, which may not be the measured centre, were 2.01 eV too high (62%). Against 46 measured levels of main-group defects in bulk crystals, placed in the middle of such stacks' channels, HSE06 gave a value for 43, and was 0.13 eV off on average (7% of the gap). That missed our marks, but beat predicting no change between like cases. Against 24 measured levels of transition metals placed likewise, HSE06 was 0.18 eV off on average (13% of the gap). That passed our check. Against 9 measured levels in insulators, which are less surely assigned, HSE06 gave a value for 7, and was 0.54 eV off on average (8% of the insulator's calculated gap), mostly too low. That missed our marks, but beat predicting no change between like cases. Against 36 measured valence offsets at insulators, HSE06 was 0.73 eV off on average (36% of their size), mostly too low. That missed our marks, but beat predicting no change between like cases. HSE06's isotropic hyperfine couplings were a median of 22% from 9 measured ones. That missed our marks, but beat predicting no change between like cases. For HfO₂ on Si(001), the HSE06 barrier for holes from Si into amorphous HfO₂, as a mean over its interfaces, is 0.20 eV (8%) under the median of 6 laboratories' measurements, which span 0.6 eV. For HfO₂ on Si(001), the HSE06 barrier for electrons from the valence edge of Si into amorphous HfO₂, as a mean over its interfaces, is 0.07 eV (2%) under one laboratory's measurement. "], "members": [{"member": "at a depth of 0.0 Å (Si98, which was bonded to two O and two Si)", "note": "At mid-gap HSE06 has the charge +1 when bare, and +2 with the passivant. In HSE06's charge +2, 0 and −1 the passivant isn't bonded to B238, as it is in the rest. A level between the two sorts moves the passivant, which may have a barrier. Bare: In HSE06 these atoms have left their sites in the clean stack, by up to 2.4 Å: in charge +1, O105. The energies and levels of such a charge include that rearrangement. With the passivant: In HSE06 these atoms have left their sites in the clean stack, by up to 2.5 Å: in charge +2, O105. The energies and levels of such a charge include that rearrangement.", "HSE06": 2.87, "HISS": 3.0, "r²SCAN": 2.94}, {"member": "at a depth of 3.1 Å (Si85, which was bonded to four Si)", "note": "At mid-gap HSE06 has the charge −1 when bare, and 0 with the passivant. In HSE06's charge 0 and −2 the passivant isn't bonded to B238, as it is in the rest. A level between the two sorts moves the passivant, which may have a barrier. Bare: In HSE06's charge 0 the unpaired carrier is diffuse, with 36% of its spin near the defect and at most 4% on any atom, and the level 0/−1 lies near or past a band edge. So that may be a shallow state which this small cell confines, and whose depth it can't give. With the passivant: In charge −2 the atoms ended in different forms in HSE06 and r²SCAN, so part of their difference is one of structure.", "HSE06": 2.16, "HISS": 2.25, "r²SCAN": 2.1}, {"member": "at a depth of 8.6 Å (Si52, which was bonded to four Si)", "note": "At mid-gap HSE06 has the charge −1 when bare, and 0 with the passivant. In HSE06's charge −2 the passivant isn't bonded to B238, as it is in the rest. A level between the two sorts moves the passivant, which may have a barrier.", "HSE06": 1.78, "HISS": 1.95, "r²SCAN": 1.83}], "agreement": {"margin": 0.05, "all methods": {"on_each_member's_sign": {"agree": 3, "disagree": 0}, "on_each_pair's_order": {"agree": 3, "disagree": 0}}, "HISS against HSE06": {"on_each_member's_sign": {"agree": 3, "disagree": 0}, "on_each_pair's_order": {"agree": 3, "disagree": 0}, "mean_difference": 0.13, "mean_absolute_difference_as_percent_of_the_mean_size": 5.7, "mean_absolute_difference_in_changes_between_members_as_percent_of_their_mean_size": 7.3}, "r²SCAN against HSE06": {"on_each_member's_sign": {"agree": 3, "disagree": 0}, "on_each_pair's_order": {"agree": 3, "disagree": 0}, "mean_difference": 0.02, "mean_absolute_difference_as_percent_of_the_mean_size": 2.6, "mean_absolute_difference_in_changes_between_members_as_percent_of_their_mean_size": 11.9}}}, {"quantity": "the energy that passivation takes up, in eV, with atoms exchanged with their elements and the Fermi level at mid-gap in Si", "methods_and_checks": ["Plane-wave PAW DFT, with waves that fade out about a cutoff of 510 eV and end at 561, the one k-point (¼, ¼, ¼) and 0.01 eV of Gaussian smearing. The meta-GGA r²SCAN and the screened hybrid HSE06 each relaxed all the atoms, at a fixed lattice. The learned potential PET-MAD proposed the forms. Each defect is in its lowest held charge, and a group such as OH is whole unless a note says otherwise. A layer's band edges are calculated apart, in the same functional on a k-mesh, and lined up by the potential at its inner atoms. They are the bulk material's, and lack a thin layer's confinement, though a monolayer's are those of the lone sheet. A crystal's have r²SCAN's shift from spin–orbit coupling, which nothing else has, and a glass's lie in the tails of its bands. Against 10 measured activation energies of H₂'s reaction with dangling bonds and of the H's loss, with zero-point terms, HSE06 was 0.35 eV off on average (16% of their size). That missed our marks, but beat predicting no change between like cases. The others' mean misses were: HISS 0.36 eV (17%), r²SCAN 0.39 eV (18%). At the Si and Ge of a channel, its barriers counted from H₂ in the gas were on average 0.33 eV too low (21%), and its energies to free an H atom 0.48 eV too high (18%). Some of the measured barriers count from H₂ dissolved in the oxide, which could move that first error by 0.1 eV (6%) either way. Those are all in Si, SiGe, SiC or SiO₂, and no other material's, passivant's or step's energy was checked. r²SCAN's anharmonic X–H stretches were on average 2.6% from 12 measured ones, some of them on free surfaces. That failed our check, as it did no better between like cases than predicting no change. Against 10 measured levels of dangling bonds at Si and SiC under SiO₂, HSE06 was 0.58 eV off on average (28% of the gap). That failed our check, as it did no better between like cases than predicting no change. On Si its +1/0 levels were on average 0.31 eV too low (28%), and its 0/−1 levels 0.13 eV too high (12%). On SiC those of a C adatom over a second-layer C, which may not be the measured centre, were 2.01 eV too high (62%). Against 46 measured levels of main-group defects in bulk crystals, placed in the middle of such stacks' channels, HSE06 gave a value for 43, and was 0.13 eV off on average (7% of the gap). That missed our marks, but beat predicting no change between like cases. Against 24 measured levels of transition metals placed likewise, HSE06 was 0.18 eV off on average (13% of the gap). That passed our check. Against 9 measured levels in insulators, which are less surely assigned, HSE06 gave a value for 7, and was 0.54 eV off on average (8% of the insulator's calculated gap), mostly too low. That missed our marks, but beat predicting no change between like cases. Against 36 measured valence offsets at insulators, HSE06 was 0.73 eV off on average (36% of their size), mostly too low. That missed our marks, but beat predicting no change between like cases. HSE06's isotropic hyperfine couplings were a median of 22% from 9 measured ones. That missed our marks, but beat predicting no change between like cases. For HfO₂ on Si(001), the HSE06 barrier for holes from Si into amorphous HfO₂, as a mean over its interfaces, is 0.20 eV (8%) under the median of 6 laboratories' measurements, which span 0.6 eV. For HfO₂ on Si(001), the HSE06 barrier for electrons from the valence edge of Si into amorphous HfO₂, as a mean over its interfaces, is 0.07 eV (2%) under one laboratory's measurement. "], "members": [{"member": "at a depth of 0.0 Å (Si98, which was bonded to two O and two Si)", "note": "At mid-gap HSE06 has the charge +1 when bare, and +2 with the passivant. In HSE06's charge +2, 0 and −1 the passivant isn't bonded to B238, as it is in the rest. A level between the two sorts moves the passivant, which may have a barrier. Bare: In HSE06 these atoms have left their sites in the clean stack, by up to 2.4 Å: in charge +1, O105. The energies and levels of such a charge include that rearrangement. With the passivant: In HSE06 these atoms have left their sites in the clean stack, by up to 2.5 Å: in charge +2, O105. The energies and levels of such a charge include that rearrangement.", "HSE06": -0.6, "r²SCAN": -0.61}, {"member": "at a depth of 3.1 Å (Si85, which was bonded to four Si)", "note": "At mid-gap HSE06 has the charge −1 when bare, and 0 with the passivant. In HSE06's charge 0 and −2 the passivant isn't bonded to B238, as it is in the rest. A level between the two sorts moves the passivant, which may have a barrier. Bare: In HSE06's charge 0 the unpaired carrier is diffuse, with 36% of its spin near the defect and at most 4% on any atom, and the level 0/−1 lies near or past a band edge. So that may be a shallow state which this small cell confines, and whose depth it can't give. With the passivant: In charge −2 the atoms ended in different forms in HSE06 and r²SCAN, so part of their difference is one of structure.", "HSE06": 0.1, "HISS": 0.01, "r²SCAN": 0.23}, {"member": "at a depth of 8.6 Å (Si52, which was bonded to four Si)", "note": "At mid-gap HSE06 has the charge −1 when bare, and 0 with the passivant. In HSE06's charge −2 the passivant isn't bonded to B238, as it is in the rest. A level between the two sorts moves the passivant, which may have a barrier.", "HSE06": 0.49, "HISS": 0.31, "r²SCAN": 0.51}]}, {"quantity": "the level 0/−1 with the passivant, in eV over the valence edge of Si", "methods_and_checks": ["Plane-wave PAW DFT, with waves that fade out about a cutoff of 510 eV and end at 561, the one k-point (¼, ¼, ¼) and 0.01 eV of Gaussian smearing. The meta-GGA r²SCAN and the screened hybrid HSE06 each relaxed all the atoms, at a fixed lattice. The learned potential PET-MAD proposed the forms. Each defect is in its lowest held charge, and a group such as OH is whole unless a note says otherwise. A layer's band edges are calculated apart, in the same functional on a k-mesh, and lined up by the potential at its inner atoms. They are the bulk material's, and lack a thin layer's confinement, though a monolayer's are those of the lone sheet. A crystal's have r²SCAN's shift from spin–orbit coupling, which nothing else has, and a glass's lie in the tails of its bands. Against 10 measured activation energies of H₂'s reaction with dangling bonds and of the H's loss, with zero-point terms, HSE06 was 0.35 eV off on average (16% of their size). That missed our marks, but beat predicting no change between like cases. The others' mean misses were: HISS 0.36 eV (17%), r²SCAN 0.39 eV (18%). At the Si and Ge of a channel, its barriers counted from H₂ in the gas were on average 0.33 eV too low (21%), and its energies to free an H atom 0.48 eV too high (18%). Some of the measured barriers count from H₂ dissolved in the oxide, which could move that first error by 0.1 eV (6%) either way. Those are all in Si, SiGe, SiC or SiO₂, and no other material's, passivant's or step's energy was checked. r²SCAN's anharmonic X–H stretches were on average 2.6% from 12 measured ones, some of them on free surfaces. That failed our check, as it did no better between like cases than predicting no change. Against 10 measured levels of dangling bonds at Si and SiC under SiO₂, HSE06 was 0.58 eV off on average (28% of the gap). That failed our check, as it did no better between like cases than predicting no change. On Si its +1/0 levels were on average 0.31 eV too low (28%), and its 0/−1 levels 0.13 eV too high (12%). On SiC those of a C adatom over a second-layer C, which may not be the measured centre, were 2.01 eV too high (62%). Against 46 measured levels of main-group defects in bulk crystals, placed in the middle of such stacks' channels, HSE06 gave a value for 43, and was 0.13 eV off on average (7% of the gap). That missed our marks, but beat predicting no change between like cases. Against 24 measured levels of transition metals placed likewise, HSE06 was 0.18 eV off on average (13% of the gap). That passed our check. Against 9 measured levels in insulators, which are less surely assigned, HSE06 gave a value for 7, and was 0.54 eV off on average (8% of the insulator's calculated gap), mostly too low. That missed our marks, but beat predicting no change between like cases. Against 36 measured valence offsets at insulators, HSE06 was 0.73 eV off on average (36% of their size), mostly too low. That missed our marks, but beat predicting no change between like cases. HSE06's isotropic hyperfine couplings were a median of 22% from 9 measured ones. That missed our marks, but beat predicting no change between like cases. For HfO₂ on Si(001), the HSE06 barrier for holes from Si into amorphous HfO₂, as a mean over its interfaces, is 0.20 eV (8%) under the median of 6 laboratories' measurements, which span 0.6 eV. For HfO₂ on Si(001), the HSE06 barrier for electrons from the valence edge of Si into amorphous HfO₂, as a mean over its interfaces, is 0.07 eV (2%) under one laboratory's measurement. "], "members": [{"member": "at a depth of 0.0 Å (Si98, which was bonded to two O and two Si)", "note": "In HSE06 these two charges are never the lowest together. In HSE06's charge +2, 0 and −1 the passivant isn't bonded to B238, as it is in the rest. A level between the two sorts moves the passivant, which may have a barrier. Bare: In HSE06 these atoms have left their sites in the clean stack, by up to 2.4 Å: in charge +1, O105. The energies and levels of such a charge include that rearrangement. With the passivant: In HSE06 these atoms have left their sites in the clean stack, by up to 2.5 Å: in charge +2, O105. The energies and levels of such a charge include that rearrangement.", "HSE06": 2.2, "HISS": 2.5, "TASK": 2.0, "r²SCAN": 1.8}, {"member": "at a depth of 3.1 Å (Si85, which was bonded to four Si)", "note": "In HSE06 these two charges are never the lowest together. In HSE06's charge 0 and −2 the passivant isn't bonded to B238, as it is in the rest. A level between the two sorts moves the passivant, which may have a barrier. Bare: In HSE06's charge 0 the unpaired carrier is diffuse, with 36% of its spin near the defect and at most 4% on any atom, and the level 0/−1 lies near or past a band edge. So that may be a shallow state which this small cell confines, and whose depth it can't give. With the passivant: In charge −2 the atoms ended in different forms in HSE06 and r²SCAN, so part of their difference is one of structure.", "HSE06": 1.64, "HISS": 1.89, "TASK": 1.34, "r²SCAN": 1.18}, {"member": "at a depth of 8.6 Å (Si52, which was bonded to four Si)", "note": "In HSE06's charge −2 the passivant isn't bonded to B238, as it is in the rest. A level between the two sorts moves the passivant, which may have a barrier.", "HSE06": 1.32, "HISS": 1.65, "TASK": 1.2, "r²SCAN": 0.99}], "agreement": {"margin": 0.05, "HISS against HSE06": {"on_each_member's_sign": {"agree": 3, "disagree": 0}, "on_each_pair's_order": {"agree": 3, "disagree": 0}, "mean_difference": 0.293, "mean_absolute_difference_as_percent_of_the_mean_size": 17.1, "mean_absolute_difference_in_changes_between_members_as_percent_of_their_mean_size": 9.1}, "TASK against HSE06": {"on_each_member's_sign": {"agree": 3, "disagree": 0}, "on_each_pair's_order": {"agree": 3, "disagree": 0}, "mean_difference": -0.207, "mean_absolute_difference_as_percent_of_the_mean_size": 12.0, "mean_absolute_difference_in_changes_between_members_as_percent_of_their_mean_size": 20.5}, "r²SCAN against HSE06": {"on_each_member's_sign": {"agree": 3, "disagree": 0}, "on_each_pair's_order": {"agree": 3, "disagree": 0}, "mean_difference": -0.397, "mean_absolute_difference_as_percent_of_the_mean_size": 23.1, "mean_absolute_difference_in_changes_between_members_as_percent_of_their_mean_size": 14.8}}}, {"quantity": "the level 0/−2 with the passivant, in eV over the valence edge of Si", "methods_and_checks": ["Plane-wave PAW DFT, with waves that fade out about a cutoff of 510 eV and end at 561, the one k-point (¼, ¼, ¼) and 0.01 eV of Gaussian smearing. The meta-GGA r²SCAN and the screened hybrid HSE06 each relaxed all the atoms, at a fixed lattice. The learned potential PET-MAD proposed the forms. Each defect is in its lowest held charge, and a group such as OH is whole unless a note says otherwise. A layer's band edges are calculated apart, in the same functional on a k-mesh, and lined up by the potential at its inner atoms. They are the bulk material's, and lack a thin layer's confinement, though a monolayer's are those of the lone sheet. A crystal's have r²SCAN's shift from spin–orbit coupling, which nothing else has, and a glass's lie in the tails of its bands. Against 10 measured activation energies of H₂'s reaction with dangling bonds and of the H's loss, with zero-point terms, HSE06 was 0.35 eV off on average (16% of their size). That missed our marks, but beat predicting no change between like cases. The others' mean misses were: HISS 0.36 eV (17%), r²SCAN 0.39 eV (18%). At the Si and Ge of a channel, its barriers counted from H₂ in the gas were on average 0.33 eV too low (21%), and its energies to free an H atom 0.48 eV too high (18%). Some of the measured barriers count from H₂ dissolved in the oxide, which could move that first error by 0.1 eV (6%) either way. Those are all in Si, SiGe, SiC or SiO₂, and no other material's, passivant's or step's energy was checked. r²SCAN's anharmonic X–H stretches were on average 2.6% from 12 measured ones, some of them on free surfaces. That failed our check, as it did no better between like cases than predicting no change. Against 10 measured levels of dangling bonds at Si and SiC under SiO₂, HSE06 was 0.58 eV off on average (28% of the gap). That failed our check, as it did no better between like cases than predicting no change. On Si its +1/0 levels were on average 0.31 eV too low (28%), and its 0/−1 levels 0.13 eV too high (12%). On SiC those of a C adatom over a second-layer C, which may not be the measured centre, were 2.01 eV too high (62%). Against 46 measured levels of main-group defects in bulk crystals, placed in the middle of such stacks' channels, HSE06 gave a value for 43, and was 0.13 eV off on average (7% of the gap). That missed our marks, but beat predicting no change between like cases. Against 24 measured levels of transition metals placed likewise, HSE06 was 0.18 eV off on average (13% of the gap). That passed our check. Against 9 measured levels in insulators, which are less surely assigned, HSE06 gave a value for 7, and was 0.54 eV off on average (8% of the insulator's calculated gap), mostly too low. That missed our marks, but beat predicting no change between like cases. Against 36 measured valence offsets at insulators, HSE06 was 0.73 eV off on average (36% of their size), mostly too low. That missed our marks, but beat predicting no change between like cases. HSE06's isotropic hyperfine couplings were a median of 22% from 9 measured ones. That missed our marks, but beat predicting no change between like cases. For HfO₂ on Si(001), the HSE06 barrier for holes from Si into amorphous HfO₂, as a mean over its interfaces, is 0.20 eV (8%) under the median of 6 laboratories' measurements, which span 0.6 eV. For HfO₂ on Si(001), the HSE06 barrier for electrons from the valence edge of Si into amorphous HfO₂, as a mean over its interfaces, is 0.07 eV (2%) under one laboratory's measurement. "], "members": [{"member": "at a depth of 0.0 Å (Si98, which was bonded to two O and two Si)", "note": "In HSE06's charge +2, 0 and −1 the passivant isn't bonded to B238, as it is in the rest. A level between the two sorts moves the passivant, which may have a barrier. Bare: In HSE06 these atoms have left their sites in the clean stack, by up to 2.4 Å: in charge +1, O105. The energies and levels of such a charge include that rearrangement. With the passivant: In HSE06 these atoms have left their sites in the clean stack, by up to 2.5 Å: in charge +2, O105. The energies and levels of such a charge include that rearrangement.", "HSE06": 1.27, "HISS": 1.57, "TASK": 1.04, "r²SCAN": 0.96}, {"member": "at a depth of 3.1 Å (Si85, which was bonded to four Si)", "note": "In HSE06's charge 0 and −2 the passivant isn't bonded to B238, as it is in the rest. A level between the two sorts moves the passivant, which may have a barrier. Bare: In HSE06's charge 0 the unpaired carrier is diffuse, with 36% of its spin near the defect and at most 4% on any atom, and the level 0/−1 lies near or past a band edge. So that may be a shallow state which this small cell confines, and whose depth it can't give. With the passivant: In charge −2 the atoms ended in different forms in HSE06 and r²SCAN, so part of their difference is one of structure.", "HSE06": 1.57, "HISS": 1.9, "TASK": 1.42, "r²SCAN": 1.24}], "agreement": {"margin": 0.05, "HISS against HSE06": {"on_each_member's_sign": {"agree": 2, "disagree": 0}, "on_each_pair's_order": {"agree": 1, "disagree": 0}, "mean_difference": 0.315, "mean_absolute_difference_as_percent_of_the_mean_size": 22.2, "mean_absolute_difference_in_changes_between_members_as_percent_of_their_mean_size": 10.0}, "TASK against HSE06": {"on_each_member's_sign": {"agree": 2, "disagree": 0}, "on_each_pair's_order": {"agree": 1, "disagree": 0}, "mean_difference": -0.19, "mean_absolute_difference_as_percent_of_the_mean_size": 13.4, "mean_absolute_difference_in_changes_between_members_as_percent_of_their_mean_size": 26.7}, "r²SCAN against HSE06": {"on_each_member's_sign": {"agree": 2, "disagree": 0}, "on_each_pair's_order": {"agree": 1, "disagree": 0}, "mean_difference": -0.32, "mean_absolute_difference_as_percent_of_the_mean_size": 22.5, "mean_absolute_difference_in_changes_between_members_as_percent_of_their_mean_size": 6.7}}}, {"quantity": "the level −1/−2 with the passivant, in eV over the valence edge of Si", "methods_and_checks": ["Plane-wave PAW DFT, with waves that fade out about a cutoff of 510 eV and end at 561, the one k-point (¼, ¼, ¼) and 0.01 eV of Gaussian smearing. The meta-GGA r²SCAN and the screened hybrid HSE06 each relaxed all the atoms, at a fixed lattice. The learned potential PET-MAD proposed the forms. Each defect is in its lowest held charge, and a group such as OH is whole unless a note says otherwise. A layer's band edges are calculated apart, in the same functional on a k-mesh, and lined up by the potential at its inner atoms. They are the bulk material's, and lack a thin layer's confinement, though a monolayer's are those of the lone sheet. A crystal's have r²SCAN's shift from spin–orbit coupling, which nothing else has, and a glass's lie in the tails of its bands. Against 10 measured activation energies of H₂'s reaction with dangling bonds and of the H's loss, with zero-point terms, HSE06 was 0.35 eV off on average (16% of their size). That missed our marks, but beat predicting no change between like cases. The others' mean misses were: HISS 0.36 eV (17%), r²SCAN 0.39 eV (18%). At the Si and Ge of a channel, its barriers counted from H₂ in the gas were on average 0.33 eV too low (21%), and its energies to free an H atom 0.48 eV too high (18%). Some of the measured barriers count from H₂ dissolved in the oxide, which could move that first error by 0.1 eV (6%) either way. Those are all in Si, SiGe, SiC or SiO₂, and no other material's, passivant's or step's energy was checked. r²SCAN's anharmonic X–H stretches were on average 2.6% from 12 measured ones, some of them on free surfaces. That failed our check, as it did no better between like cases than predicting no change. Against 10 measured levels of dangling bonds at Si and SiC under SiO₂, HSE06 was 0.58 eV off on average (28% of the gap). That failed our check, as it did no better between like cases than predicting no change. On Si its +1/0 levels were on average 0.31 eV too low (28%), and its 0/−1 levels 0.13 eV too high (12%). On SiC those of a C adatom over a second-layer C, which may not be the measured centre, were 2.01 eV too high (62%). Against 46 measured levels of main-group defects in bulk crystals, placed in the middle of such stacks' channels, HSE06 gave a value for 43, and was 0.13 eV off on average (7% of the gap). That missed our marks, but beat predicting no change between like cases. Against 24 measured levels of transition metals placed likewise, HSE06 was 0.18 eV off on average (13% of the gap). That passed our check. Against 9 measured levels in insulators, which are less surely assigned, HSE06 gave a value for 7, and was 0.54 eV off on average (8% of the insulator's calculated gap), mostly too low. That missed our marks, but beat predicting no change between like cases. Against 36 measured valence offsets at insulators, HSE06 was 0.73 eV off on average (36% of their size), mostly too low. That missed our marks, but beat predicting no change between like cases. HSE06's isotropic hyperfine couplings were a median of 22% from 9 measured ones. That missed our marks, but beat predicting no change between like cases. For HfO₂ on Si(001), the HSE06 barrier for holes from Si into amorphous HfO₂, as a mean over its interfaces, is 0.20 eV (8%) under the median of 6 laboratories' measurements, which span 0.6 eV. For HfO₂ on Si(001), the HSE06 barrier for electrons from the valence edge of Si into amorphous HfO₂, as a mean over its interfaces, is 0.07 eV (2%) under one laboratory's measurement. "], "members": [{"member": "at a depth of 0.0 Å (Si98, which was bonded to two O and two Si)", "note": "In HSE06 these two charges are never the lowest together. In HSE06's charge +2, 0 and −1 the passivant isn't bonded to B238, as it is in the rest. A level between the two sorts moves the passivant, which may have a barrier. Bare: In HSE06 these atoms have left their sites in the clean stack, by up to 2.4 Å: in charge +1, O105. The energies and levels of such a charge include that rearrangement. With the passivant: In HSE06 these atoms have left their sites in the clean stack, by up to 2.5 Å: in charge +2, O105. The energies and levels of such a charge include that rearrangement.", "HSE06": 0.34, "HISS": 0.63, "TASK": 0.08, "r²SCAN": 0.13}, {"member": "at a depth of 3.1 Å (Si85, which was bonded to four Si)", "note": "In HSE06 these two charges are never the lowest together. In HSE06's charge 0 and −2 the passivant isn't bonded to B238, as it is in the rest. A level between the two sorts moves the passivant, which may have a barrier. Bare: In HSE06's charge 0 the unpaired carrier is diffuse, with 36% of its spin near the defect and at most 4% on any atom, and the level 0/−1 lies near or past a band edge. So that may be a shallow state which this small cell confines, and whose depth it can't give. With the passivant: In charge −2 the atoms ended in different forms in HSE06 and r²SCAN, so part of their difference is one of structure.", "HSE06": 1.5, "TASK": 1.51, "r²SCAN": 1.3}, {"member": "at a depth of 8.6 Å (Si52, which was bonded to four Si)", "note": "In HSE06's charge −2 the passivant isn't bonded to B238, as it is in the rest. A level between the two sorts moves the passivant, which may have a barrier."}]}]}